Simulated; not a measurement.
{"formula": "Rb2LiBaBr5", "space_group": "Cmc2_1", "property": "Bader charges", "method": {"name": "r²SCAN+rVV10, with Bader's analysis of the density", "program": "our DFT code", "known_error": "In our tests on over 100 crystals, our DFT code's and VASP's mean charges of an element differed by 0.01 e in the median, and by about 0.3 e at most, in perchlorates, where our DFT code's match a calculation with all the electrons."}, "notes": ["Sites are numbered by element in the order of the structure's list, and are given only where an element's atoms differ by 0.05 e or more.", "A Bader charge is not an oxidation state: in a salt it's usually smaller, and in an alloy it also counts how the atoms share the space.", "Our own script averages the atoms' charges, and gives any maximum of the density on a bond between two like atoms of a non-metal or metalloid to those atoms.", "The remaining notes are on the crystal's structure and ground state.", "The gap of a halide in r²SCAN+rVV10 is typically 25 to 35% too narrow, by our tests."], "values": {"mean_charges_e": {"Rb": 0.84, "Li": 0.9, "Ba": 1.55, "Br": -0.83}, "charges_of_unlike_sites_e": {"Br1": -0.86, "Br2": -0.8, "Br3": -0.82, "Br4": -0.81, "Br5": -0.85}, "mean_basin_volumes_Å3": {"Rb": 28.4, "Li": 4.0, "Ba": 28.5, "Br": 44.6}}, "structure": {"cell": {"a": 4.684, "b": 19.211, "c": 13.905}, "sites": [["Rb", "4a", 0, 0.1021, 0], ["Rb", "4a", 0, 0.1297, 0.3443], ["Li", "4a", 0, 0.4644, 0.2726], ["Ba", "4a", 0, 0.1882, 0.6505], ["Br", "4a", 0, 0.0238, 0.6945], ["Br", "4a", 0, 0.2859, 0.9978], ["Br", "4a", 0, 0.3271, 0.3095], ["Br", "4a", 0, 0.3504, 0.6713], ["Br", "4a", 0, 0.4833, 0.9328]], "relaxed_in": "r²SCAN+rVV10", "starting_structure": "a calculated one from the Alexandria database"}, "ground_state": {"method": "r²SCAN+rVV10", "program": "our DFT code", "energy_above_hull_meV_per_atom": 40, "magnetic_order": "none"}, "run_times": {"this_property": ["Our DFT code, r²SCAN+rVV10 single point with Bader charges (18 atoms, 80 k-points): 21 s on 16 vCPUs (Intel Xeon)."]}}